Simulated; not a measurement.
{"formula": "PaFeCoH6", "space_group": "P-6m2", "property": "relaxed structure and formation energy", "method": {"name": "r²SCAN", "program": "dft", "known_error": "On compounds of Pa to Cm in our tests, with or without rVV10, it missed over 50 measured formation enthalpies by 0.07 to 0.08 eV per atom and 147 volumes by 2.2% on average. Its competing phases and elements may have used any of our builds. Put on one zero, their energies agreed within 0.13 meV per atom in nine of ten, but about one magnetic run in fifty ended in another state."}, "notes": ["A learned potential took the relaxation's first steps, and DFT finished it. No distortion of lower symmetry was looked for, except any that an order of spins or orbitals brings, so the crystal may be unstable against one.", "The values with spin–orbit coupling rest on a further run, with no atom moved and the spins started along c. All the others leave it out. With Pa to Cm we haven't tested the coupling's effect on the formation energy against measurement, and it can differ much between functionals and between programs.", "The hull is built from a list of measured and predicted phases of these elements, in the same method. Most of those were relaxed by a learned potential and then loosely by DFT, which in a few left the potential's cell as it was.", "In our tests the cohesive energies of 22 transition metals missed by 0.4 eV per atom on average, and a compound carries its elements' errors in proportion.", "In our tests the cohesive energies of Th to Cm missed by up to 1 eV per atom.", "The states at the Fermi level are averaged over about 0.1 eV.", "The formation energy leaves out zero-point energy, which matters with so much hydrogen.", "Our list of phases has no other structure of this formula, so none was compared.", "Few compounds of Pa have been made, so a missing competing phase is likelier than usual.", "A partly filled 5f shell has several states in r²SCAN, and a calculation can end in one that is up to 0.1 eV per atom above the lowest, with another gap and another ranking of the magnetic orders. In our tests, r²SCAN's volumes for metals with moments on uranium, plutonium or americium ran from 6% too small to 15% too large.", "Protactinium has no stable isotope, so this crystal is radioactive.", "DFT can miss strong correlation in the 5f bands of protactinium, so the real states at the Fermi level may be quite different.", "r²SCAN can give a metal moments that are too large, or that the real one lacks, and can choose the wrong order."], "caution": "Some of these results are doubtful; see the notes after them.", "values": {"formation_energy_eV_per_atom": -0.201, "energy_above_hull_meV_per_atom": 73, "cohesive_energy_eV_per_atom": 3.51, "band_gap_eV": 0.0, "states_at_fermi_level_per_eV_per_atom": 0.4, "unenhanced_sommerfeld_coefficient_mJ_per_K2_per_mol_of_atoms": 0.93, "density_g_per_cm3": 8.69, "volume_Å3_per_atom": 7.47, "magnetic_order": "ferrimagnetic", "kind_of_order_is_decided_in_this_method": false, "net_moment_μB_per_formula_unit": 1.29, "formation_energy_with_spin_orbit_eV_per_atom": -0.206, "band_gap_with_spin_orbit_eV": 0.0, "states_at_fermi_level_with_spin_orbit_per_eV_per_atom": 0.35, "dimensions_of_bonding": 3, "is_polar": false, "nearest_neighbours_Å": {"Co–H": 1.63, "Fe–H": 1.66, "Pa–H": 2.38}, "neighbours": {"Pa": "12 H at 2.38 Å, 6 Fe at 3.25 Å and 6 Co at 3.25 Å", "Fe": "6 H at 1.66 Å, 3 Co at 2.50 Å and 6 Pa at 3.25 Å [FeH₆ trigonal prism]", "Co": "6 H at 1.63 Å, 3 Fe at 2.50 Å and 6 Pa at 3.25 Å [CoH₆ trigonal prism]", "H": "1 Co at 1.63 Å, 1 Fe at 1.66 Å and 2 Pa at 2.38 Å"}, "lowest_mixture_of_other_formulas": [{"formula": "PaFeH6", "space_group": "R-3m", "share_of_atoms": 0.444, "formation_energy_eV_per_atom": -0.288, "structure_is_by_analogy": true}, {"formula": "PaCoH5", "space_group": "Immm", "share_of_atoms": 0.389, "formation_energy_eV_per_atom": -0.312, "structure_is_from": "Alexandria"}, {"formula": "FeCo", "space_group": "Pm-3m", "share_of_atoms": 0.111, "formation_energy_eV_per_atom": -0.219, "structure_is_from": "the Materials Project"}, {"formula": "H2", "share_of_atoms": 0.056}], "energy_above_that_mixture_meV_per_atom": 73}, "structure": {"cell": {"a": 4.325, "c": 4.153}, "sites": [["Pa", "1a", 0, 0, 0], ["Fe", "1d", "1/3", "2/3", 0.5], ["Co", "1f", "2/3", "1/3", 0.5], ["H", "6n", 0.5024, 0.4976, 0.2414]], "relaxed_in": "r²SCAN", "before_relaxation": {"source": "a calculated one from the Alexandria database", "space_group": "P-6m2", "cell": {"a": 4.33, "c": 4.091}, "sites": [["Pa", "1a", 0, 0, 0], ["Fe", "1d", "1/3", "2/3", 0.5], ["Co", "1f", "2/3", "1/3", 0.5], ["H", "6n", 0.4993, 0.5007, 0.2354]]}}, "notes_on_the_results": {"notes": ["Through its 12 H, Pa shares edges with 6 Pa, 6 Fe and 6 Co. Through its 6 H, Fe shares edges with 6 Pa and 3 Co. Through its 6 H, Co shares edges with 6 Pa and 3 Fe.", "The formation energy is relative to tetragonal Pa, ferromagnetic bcc Fe, ferromagnetic fcc Co (lower in r²SCAN than its usual form) and H₂ molecules.", "The moments on protactinium are the spins alone, without the orbital moment, which opposes the spin and is usually as large or larger. The real moments on protactinium, and their order, may be quite different, and in many such metals they vanish.", "The magnetic order is undecided, since the lowest states are too close to rank with confidence."]}, "run_times": {"relaxation_and_ground_state": ["The learned potential PET-OMat, first guess at the structure, which DFT may not use (9 atoms): 12 s on 4 vCPUs (AMD EPYC).", "r²SCAN single point, 6 runs (9 atoms, spin-polarised): from 29 s (162 k-points) to 2.5 min (9×9×9 k-mesh, light settings) on 4 vCPUs (Intel Xeon), summing to 9.2 min.", "r²SCAN single point (18 atoms, 405 k-points, spin-polarised, light settings): 9 s on 16 vCPUs (AMD EPYC).", "r²SCAN relaxation, 6 runs (spin-polarised): from 12 s (9 atoms, 9×9×9 k-mesh, 6 steps) to 2.6 min (36 atoms, 150 k-points, 7 steps) on 16 vCPUs (Intel Xeon), summing to 6.0 min.", "r²SCAN single point, 8 runs: from 9 s (9 atoms, 810 k-points, light settings) to 32 s (9 atoms, 1,440 k-points, spin-polarised, light settings) on 4 vCPUs (Intel Xeon), summing to 2.9 min.", "r²SCAN single point, 12 runs (spin-polarised): from 12 s (18 atoms, 500 k-points, light settings) to 2.0 min (36 atoms, 432 k-points) on 16 vCPUs, summing to 7.1 min.", "r²SCAN single point with band energies (9 atoms, 12×12×12 k-mesh, bands at 255 k-points, spin-polarised): 22 s on 16 vCPUs (Intel Xeon).", "r²SCAN single point with density of states (9 atoms, 7×7×7 k-mesh, 14×14×14 k-mesh for the density of states, spin-polarised): 27 s on 16 vCPUs (Intel Xeon).", "r²SCAN+SOC single point with density of states (9 atoms, 7×7×7 k-mesh, 14×14×14 k-mesh for the density of states): 23 s on 16 vCPUs (Intel Xeon).", "Together these used 4.7 vCPU-hours."]}}